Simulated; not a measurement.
{"molecule": "C2H3F", "what": "The cross section and rate for the ionisation of fluoroethylene by electrons, with its polarisability, in the gas", "formula": "C2H3F", "smiles": "C=CF", "about": "Each species is calculated as one molecule in vacuum, in its lowest form found. Molecules are chosen to fill series, and some have never been made.", "series": ["The ions of fluoroethylenes, in the gas"], "method": {"structure": "The lowest form found of the neutral, a singlet, from starts that the learned potential OrbMol-v2 proposed. It was relaxed in ωB97X-D3(BJ), in PySCF.", "cross_section": "The binary-encounter-Bethe (BEB) model of Kim and Rudd (Phys. Rev. A 50, 3954), a formula with no fitted constant, on the binding and kinetic energies of Hartree–Fock orbitals from PySCF 2.15.1. Those are in def2-TZVP. The level with the largest share (99%) of the orbital that ωB97X-D3(BJ)'s ion lacks is moved to ωB97M-V's vertical ionisation energy, as is any that lies above that, and the others keep Hartree–Fock's energies, which are often too deep. The rates depend strongly on those levels, so they're rougher than the peak. It's the total over all the ions that a collision gives, but leaves out excitation followed by autoionisation. Orbitals of like energies are listed together.", "on_G₀W₀'s_levels": "The same sum, on ωB97X-D3(BJ)'s orbitals in that basis, with their binding energies from PySCF's G₀W₀ (density-fitted, by analytic continuation), and with no level moved. Each estimates a band of the photoelectron spectrum, without spin–orbit coupling, though beyond about 20 eV a real band often breaks up into satellites. Levels that DFT puts deeper than 40 eV only keep DFT's energies, and are marked so. A level's make-up is Löwdin's, in the free atoms' orbitals.", "dipole_and_polarisability": "ωB97M-V without its VV10 term, in PySCF, with all electrons in x2c-TZVPPall and diffuse functions. The polarisability is the electronic part alone, from the dipole in small static fields."}, "checks_against_measurements": ["On 13 measured peak cross sections of main-group molecules (etchants, CO2 and halides of Si, Ga, Ge and Sn), BEB on Hartree–Fock's levels is off by a mean of 1.54 Å² (20.6%), and it misses the limits that were set beforehand (20% in values, 50% in their differences, and 85% of those with the right sign). Its mean signed error is -9.8%, and its largest is 3.71 Å². Its differences between related molecules are 38% off, and 10 of the 11 that are clearly not zero have the right sign. On those 13, BEB on G₀W₀'s levels is off by 22.7%, and misses the limits too. On 7 more (alcohols, oxides of nitrogen and C2H2), which are too few to judge, the two are off by 12.5% and 20.6%, or 16.1% and 19.5% with a rough value for SiMe4.", "The rates, and the cross sections away from the peak, aren't checked.", "On 240 measured photoelectron bands up to 20 eV, of 50 small closed-shell molecules with no metal (matched in order), G₀W₀ is off by a mean of 0.24 eV (1.6%) and at most 1.0 eV, which passes the limit of 3% that was set beforehand. On 58 measured first bands of closed shells, many with heavy atoms, G₀W₀ is off by a mean of 0.15 eV (1.3%) and at most 0.5 eV, which passes the limit of 3% that was set beforehand. Radicals' aren't checked.", "On 16 measured polarisabilities (of hydrides, halides, three metallocenes and OsO4), ωB97M-V is off by a mean of 0.31 Å³ (3.6%), which passes the limit of 6% that was set beforehand, as do its trends. Its mean signed error is -2.2%, and its largest is 0.93 Å³. Its differences between related molecules are 11% off, and 23 of the 23 that are clearly not zero have the right sign."], "vertical_ionisation_energy_eV": {"ωB97M-V": 10.44, "PBE0-D3(BJ)": 10.42, "r²SCAN-D4": 10.34, "B2GP-PLYP-D3(BJ)": 10.49, "CCSD(T)": 10.68}, "Hartree–Fock_orbitals_[binding_eV,kinetic_eV,electrons]": [[10.5, 35.0, 2, "moved to the ionisation energy"], [15.2, 41.8, 2], [16.0, 50.9, 2], [18.6, 54.4, 2], [18.7, 78.3, 2], [20.0, 57.7, 2], [22.7, 54.1, 2], [28.6, 47.6, 2], [44.1, 100.5, 2], [306.9, 435.9, 4], [715.8, 1013.4, 2]], "BEB_cross_section_Å²": {"12 eV": 0.179, "15 eV": 0.514, "20 eV": 1.32, "30 eV": 3.0, "50 eV": 4.69, "70 eV": 5.24, "100 eV": 5.33, "200 eV": 4.51, "500 eV": 2.79, "1000 eV": 1.73}, "its_peak": {"eV": 90, "Å²": 5.35}, "BEB_rate_coefficient_for_Maxwellian_electrons_m³_per_s": {"kT = 2 eV": {"value": 8.8e-17, "with_the_methods'_highest_and_lowest_ionisation_energies": [7.7e-17, 9.4e-17]}, "kT = 3 eV": {"value": 7.4e-16, "with_the_methods'_highest_and_lowest_ionisation_energies": [6.8e-16, 7.8e-16]}, "kT = 5 eV": {"value": 5.2e-15, "with_the_methods'_highest_and_lowest_ionisation_energies": [4.9e-15, 5.3e-15]}, "kT = 10 eV": {"value": 3e-14, "with_the_methods'_highest_and_lowest_ionisation_energies": [2.9e-14, 3e-14]}}, "on_G₀W₀'s_levels": {"G₀W₀_levels_[binding_eV,kinetic_eV,electrons,make-up]": [[10.6, 41.3, 2, "81% C 2p"], [14.0, 65.4, 2, "52% F 2p, 25% C 2p"], [14.9, 41.0, 2, "45% C 2p, 32% H 1s"], [16.5, 73.8, 2, "80% F 2p"], [17.0, 51.9, 2, "45% C 2p, 30% F 2p"], [18.4, 51.9, 2, "40% F 2p, 38% C 2p"], [20.7, 53.9, 2, "29% F 2p, 23% C 2s"], [25.1, 48.8, 2, "58% C 2s"], [38.2, 100.1, 2, "78% F 2s"], [280.8, 435.4, 4, "99% C 1s", "DFT's"], [674.1, 1012.8, 2, "100% F 1s", "DFT's"]], "BEB_cross_section_Å²": {"12 eV": 0.144, "15 eV": 0.481, "20 eV": 1.48, "30 eV": 3.38, "50 eV": 5.2, "70 eV": 5.78, "100 eV": 5.86, "200 eV": 4.95, "500 eV": 3.05, "1000 eV": 1.89}, "its_peak": {"eV": 88, "Å²": 5.89}, "BEB_rate_coefficient_for_Maxwellian_electrons_m³_per_s": {"kT = 2 eV": 8.1e-17, "kT = 3 eV": 7.4e-16, "kT = 5 eV": 5.5e-15, "kT = 10 eV": 3.3e-14}, "agreement": "Its first level, at 10.56 eV, is 1% above ωB97M-V's vertical ionisation energy. Its peak is 10% above that on Hartree–Fock's levels, and its rate at kT = 3 eV is within 1% of theirs."}, "in_ωB97M-V": {"dipole_moment_D": 1.41, "mean_polarisability_Å³": 4.18}, "atoms_in_ωB97X-D3(BJ)_Å": "C 0.000 0.000 0.000; C -1.310 0.130 -0.035; F -2.034 0.376 1.073; H 0.551 0.086 0.928; H 0.537 -0.196 -0.919; H -1.936 0.058 -0.918", "run_times": ["ωB97X-D3(BJ) relaxations of a neutral species, with its vibrations, and its single points in four functionals and with spin–orbit coupling, and its ions at that structure, its Hartree–Fock orbitals and its dipole in small fields, in PySCF (6 atoms): 96 s on 4 vCPUs (AMD EPYC).", "ωB97X-D3(BJ) single points of a neutral and its cation, with the neutral's Hartree–Fock orbitals and G0W0 levels, in PySCF (6 atoms): 13 s on 4 vCPUs (AMD EPYC)."]}